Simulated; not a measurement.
{"formula": "V2IrAl", "space_group": "F-43m", "property": "plasma frequency and Fermi velocity", "method": {"name": "r²SCAN", "program": "The DFT code and BoltzTraP2 26.3.1", "known_error": "In our tests on 28 metals, its plasma frequencies missed the measured ones by 13% in the median and were mostly too high, most of all in the magnets Fe and FeSn, at 1.7 and 2.6 times the measured."}, "notes": ["BoltzTraP2 interpolated the bands from 120 irreducible k-points. The sums over the Fermi surface are at 300 K, without spin–orbit coupling. The plasma frequency is Drude's, unscreened. All electrons are taken to have one mean free path λ, which isn't calculated. Correlations that make electrons heavier are left out.", "These are the figures of the magnetic order that is given, and can change much with that order.", "The remaining notes are on the crystal's structure and ground state.", "r²SCAN can give a metal moments that are too large, or that the real one lacks, and can choose the wrong order.", "r²SCAN's large moments on V made several metals' volumes over 5% too large in our tests."], "structure": {"cell": {"a": 6.044}, "sites": [["V", "4a", 0, 0, 0], ["V", "4c", 0.25, 0.25, 0.25], ["Ir", "4b", 0.5, 0.5, 0.5], ["Al", "4d", 0.75, 0.75, 0.75]], "relaxed_in": "r²SCAN", "starting_structure": "a calculated one from the Open Quantum Materials Database"}, "values": {"plasma_frequency_eV": 3.15, "rms_fermi_velocity_1e5_m_per_s": 3.03, "resistivity_times_mean_free_path_1e-16_ohm_m2": 16.8, "spin_polarisation_of_current_percent": -97}, "ground_state": {"method": "r²SCAN", "program": "dft", "energy_above_hull_meV_per_atom": 22, "magnetic_order": "ferrimagnetic"}, "notes_on_the_results": {"notes": ["The mean plasma frequency is 0.40 eV for the majority spin and 3.13 eV for the minority spin, which add in squares. In these sums the two spins have 0.02 and 0.55 states per eV and atom, with root-mean-square velocities of 2.19 and 3.05 × 10⁵ m/s. With one relaxation time, the current's spin polarisation is 97%, in favour of the minority spin."]}, "run_times": {"this_property": ["r²SCAN single point with band energies, 3 runs (4 atoms, 16×16×16 k-mesh, spin-polarised): from 11 s (bands at 56 k-points) to 46 s (bands at 320 k-points) on 4 vCPUs, summing to 83 s.", "BoltzTraP2, band interpolation and Boltzmann transport, 2 runs (4 atoms, 7 bands): 8 s (120 irreducible k-points) and 9 s (56 irreducible k-points) on 4 vCPUs (AMD EPYC).", "Together these used 6.7 vCPU-minutes."]}}